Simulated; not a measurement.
{"formula": "V2RhGa", "space_group": "P4/mmm", "property": "magnetic ordering temperature, exchange couplings and magnons", "method": {"name": "r²SCAN linear response, with a classical Monte Carlo", "program": "The DFT code and UppASD 6.0.2"}, "notes": ["The spins are turned slightly, with all the electrons free to relax, and the energy is mapped on E = −Σ J e·e over pairs of unit vectors, so a positive J favours parallel spins.", "The Curie–Weiss temperature is much rougher than an ordering temperature, and can have the wrong sign where couplings compete.", "A coupling's neighbours are the number of such pairs that an atom of its first site has, on average.", "The remaining notes are on the crystal's structure and ground state.", "r²SCAN can give a metal moments that are too large, or that the real one lacks, and can choose the wrong order."], "caution": "Some of these results are doubtful; see the notes after them.", "values": {"neel_temperature_K": null, "mean_field_temperature_K": 638, "curie_weiss_temperature_K": -690, "model_keeps_the_order": true, "magnon_bandwidth_meV": 304, "mean_spins_with_what_they_induce_μB": {"V": 1.42}, "chief_couplings": [{"pair": "V–V", "distance_Å": 2.58, "neighbours": 4, "spins": "opposed", "J_meV": -42.8}, {"pair": "V–V", "distance_Å": 3.65, "neighbours": 2, "spins": "parallel", "J_meV": -11.0}, {"pair": "V–V", "distance_Å": 3.65, "neighbours": 2, "spins": "parallel", "J_meV": -5.9}, {"pair": "V–V", "distance_Å": 4.12, "neighbours": 2, "spins": "parallel", "J_meV": -1.9}, {"pair": "V–V", "distance_Å": 4.86, "neighbours": 8, "spins": "opposed", "J_meV": -2.3}, {"pair": "V–V", "distance_Å": 5.16, "neighbours": 4, "spins": "parallel", "J_meV": 4.1}, {"pair": "V–V", "distance_Å": 7.09, "neighbours": 16, "spins": "opposed", "J_meV": 0.6}]}, "structure": {"cell": {"a": 3.649, "c": 4.117}, "sites": [["V", "2e", 0, 0.5, 0.5], ["Rh", "1a", 0, 0, 0], ["Ga", "1c", 0.5, 0.5, 0]], "relaxed_in": "r²SCAN", "starting_structure": "a calculated one from the Alexandria database"}, "ground_state": {"method": "r²SCAN", "program": "dft", "energy_above_hull_meV_per_atom": 70, "magnetic_order": "antiferromagnetic"}, "notes_on_the_results": {"notes": ["The state that began with all its spins parallel has lost its moments, and lies 33 meV per spin above this order in r²SCAN, which is far less than parallel spins do in the model. So its spins don't follow the model, and none of these values can be relied on.", "In this calculation it is a metal.", "All of one atom's couplings add up to: V +165 meV. In such a sum each counts as positive where it favours this order. The model fades them out between 12 and 24 Å, and each sum is of the faded ones, though the chief couplings are given whole. In the model, parallel spins lie 172 meV per spin above this order, with the structure held.", "This order isn't quite stable in the model, but cooling it in UppASD finds nothing that is lower by a thousandth of its energy.", "In a classical Monte Carlo (UppASD) it orders at 373 K, against 638 K in mean field. In two directions or three the order has next to no stiffness against a slow twist, since its couplings are weak there, or cancel. The Monte Carlo's figure then rests on what little holds the order together, and on the shape of the sample that was simulated, so it isn't given as a value. Whether and where the real crystal orders would also depend on quantum fluctuations and on the anisotropy, which is left out.", "The magnons are from linear spin-wave theory without anisotropy, and long waves travel at 59 km/s in the fastest direction. The long waves' speed in the slowest direction couldn't be settled. But the long waves depend too much on distant couplings for that to be given as a value. The higher magnons would be broadened by the electrons' spin flips.", "The response is on a k-mesh of 1,728 points, with a smearing of 0.1 eV.", "A metal's distant couplings converge slowly. In our test on 142 metals of up to 16 atoms, by the force theorem, a k-mesh 1.5 times as fine, with the couplings faded out by 36 Å, changed the mean-field temperature by a median 1%. It changed those stiffnesses and magnon speeds that we would give as values by a median 3%, and one in ten by over 14%, and it reversed the order's stability against small turns in 9 of the metals."]}, "run_times": {"this_property": ["r²SCAN single point (4 atoms, 256 k-points, spin-polarised, light settings): 6 s on 4 vCPUs (Intel Xeon).", "r²SCAN single point with exchange couplings (4 atoms, 1,728 k-points, spin-polarised): 13 min on 4 vCPUs (Intel Xeon).", "UppASD, classical Heisenberg Monte Carlo temperature scan with the model's ground state and spin waves (2 spins and 2,094 couplings per cell, supercells of some thousands of spins): 13 min on 4 vCPUs (Intel Xeon).", "Together these used 1.7 vCPU-hours."]}}